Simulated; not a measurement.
{"formula": "Sc2O2Se", "space_group": "P-3m1", "property": "band gap under pressure", "method": {"name": "r²SCAN, from cells of slightly less and more volume with the shape and atoms relaxed, at 0 K", "program": "dft", "known_error": "In our tests of r²SCAN on nine mostly stiff crystals without moments, the gap's dE/d ln V was on average 1.0 eV from the measured one and its dE/dP 7 meV per GPa, though a soft crystal's error per GPa can be many times that."}, "notes": ["The remaining notes are on the crystal's structure and ground state.", "The gap in r²SCAN is typically 20 to 30% too narrow, by our tests."], "caution": "The crystal's structure or ground state is in some doubt; see the notes after the results.", "structure": {"cell": {"a": 3.58, "c": 6.451}, "sites": [["Sc", "2d", "1/3", "2/3", 0.296], ["O", "2d", "1/3", "2/3", 0.6256], ["Se", "1a", 0, 0, 0]], "relaxed_in": "r²SCAN", "starting_structure": "a calculated one from the Alexandria database"}, "values": {"gap_slope_with_pressure_meV_per_GPa": 10.0, "gap_slope_with_log_volume_eV": -1.38, "least_direct_gap_slope_with_log_volume_eV": -1.93, "hydrostatic_bulk_modulus_GPa": 137}, "ground_state": {"method": "r²SCAN", "program": "dft", "energy_above_hull_meV_per_atom": 11, "band_gap_eV": 1.42, "magnetic_order": "none"}, "notes_on_the_results": {"notes": ["With 2% less and more volume (steps of 0.02 in ln V), and the shape and atoms relaxed, the pressure changes by +2.86 and −2.62 GPa, which is a bulk modulus of 137 GPa. Each 1% of volume changes a by 0.35% and c by 0.30%.", "The r²SCAN gap changes by +27 meV when squeezed and by −28 meV when stretched, so dE/d ln V is −1.38 eV and dE/dP is 10.0 meV per GPa.", "The least direct gap changes by +37 meV when squeezed and by −40 meV when stretched, so its dE/d ln V is −1.93 eV and its dE/dP is 14.1 meV per GPa.", "The remaining notes are on the crystal's structure and ground state.", "Another structure of this formula, one built by analogy with a form of Sc₂O₂S, in space group P6_3/mmc, lies 11 meV per atom below the crystal."]}, "run_times": {"this_property": ["r²SCAN relaxation in a fixed cell, 5 runs (5 atoms, 648 k-points): from 13 s (1 step) to 24 s (4 steps) on 4 vCPUs (Intel Xeon), summing to 93 s.", "r²SCAN single point with band energies, 3 runs (5 atoms, 196 k-points): from 7 s to 10 s (both of those: bands at 64 k-points) on 4 vCPUs (Intel Xeon), summing to 26 s.", "Together these used 7.9 vCPU-minutes."]}}